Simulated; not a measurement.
{"formula": "HfCu2Ga2", "space_group": "P4/nmm", "property": "relaxed structure and formation energy", "method": {"name": "r²SCAN", "program": "dft", "known_error": "On alloys and other crystals with few anions or none in our tests, it missed measured formation enthalpies by 0.05 eV per atom and volumes by 1.5% on average. Its competing phases and elements may have used any of our builds. Put on one zero, their energies agreed within 0.13 meV per atom in nine of ten, but about one magnetic run in fifty ended in another state."}, "notes": ["A learned potential took the relaxation's first steps, and DFT finished it. No distortion of lower symmetry was looked for, except any that an order of spins or orbitals brings, so the crystal may be unstable against one.", "The values with spin–orbit coupling rest on a further run, with no atom moved. All the others leave it out.", "The hull is built from a list of measured and predicted phases of these elements, in the same method. Most of those were relaxed by a learned potential and then loosely by DFT, which in a few left the potential's cell as it was.", "In our tests the cohesive energies of 22 transition metals missed by 0.4 eV per atom on average, and a compound carries its elements' errors in proportion.", "The states at the Fermi level are averaged over about 0.1 eV.", "A label such as Cu1 counts that element's sites, in the structure's order.", "The formation energy is relative to hcp Hf, fcc Cu and α-Ga.", "Our list of phases has no other structure of this formula, so none was compared."], "values": {"formation_energy_eV_per_atom": -0.262, "energy_above_hull_meV_per_atom": 83, "cohesive_energy_eV_per_atom": 4.23, "band_gap_eV": 0.0, "states_at_fermi_level_per_eV_per_atom": 0.36, "unenhanced_sommerfeld_coefficient_mJ_per_K2_per_mol_of_atoms": 0.85, "density_g_per_cm3": 9.79, "volume_Å3_per_atom": 15.1, "magnetic_order": "none", "formation_energy_with_spin_orbit_eV_per_atom": -0.26, "band_gap_with_spin_orbit_eV": 0.0, "states_at_fermi_level_with_spin_orbit_per_eV_per_atom": 0.36, "dimensions_of_bonding": 3, "is_polar": false, "nearest_neighbours_Å": {"Cu–Ga": 2.26, "Hf–Ga": 2.93}, "neighbours": {"Hf": "8 Ga (4 at 2.93 and 4 at 3.23 Å) and 8 Cu (4 at 2.94 and 4 at 3.19 Å)", "Cu1": "4 Ga at 2.39 Å, 4 Cu at 2.71 Å and 4 Hf at 3.19 Å [distorted cuboctahedron]", "Cu2": "5 Ga (1 at 2.26 and 4 at 2.41 Å) and 4 Hf at 2.94 Å", "Ga1": "4 Cu at 2.41 Å, 4 Ga at 2.71 Å and 4 Hf at 3.23 Å [distorted cuboctahedron]", "Ga2": "5 Cu (1 at 2.26 and 4 at 2.39 Å) and 4 Hf at 2.93 Å"}, "shortest_distances_of_other_pairs_Å": {"Hf–Hf": 3.83}, "lowest_mixture_of_other_formulas": [{"formula": "HfCu6Ga6", "space_group": "Immm", "share_of_atoms": 0.52, "formation_energy_eV_per_atom": -0.233, "structure_is_from": "Alexandria"}, {"formula": "HfCuGa", "space_group": "P6_3mc", "share_of_atoms": 0.48, "formation_energy_eV_per_atom": -0.467, "structure_is_from": "Alexandria"}], "energy_above_that_mixture_meV_per_atom": 83}, "structure": {"origin_choice": 2, "cell": {"a": 3.826, "c": 10.314}, "sites": [["Hf", "2c", 0.25, 0.25, 0.2472], ["Cu", "2a", 0.75, 0.25, 0], ["Cu", "2c", 0.25, 0.25, 0.6421], ["Ga", "2b", 0.75, 0.25, 0.5], ["Ga", "2c", 0.25, 0.25, 0.8614]], "relaxed_in": "r²SCAN", "before_relaxation": {"source": "a calculated one from the Alexandria database", "space_group": "P4/nmm", "origin_choice": 2, "cell": {"a": 3.846, "c": 10.505}, "sites": [["Hf", "2c", 0.25, 0.25, 0.2492], ["Cu", "2a", 0.75, 0.25, 0], ["Cu", "2c", 0.25, 0.25, 0.6421], ["Ga", "2b", 0.75, 0.25, 0.5], ["Ga", "2c", 0.25, 0.25, 0.8595]]}}, "notes_on_the_results": {"notes": ["No lower state came from starting with parallel or opposed spins."]}, "run_times": {"relaxation_and_ground_state": ["The learned potential PET-MAD, first guess at the structure, which DFT may not use (10 atoms): 11 s on 4 vCPUs (AMD EPYC).", "r²SCAN single point, 10 runs: from 14 s (10 atoms, 256 k-points, light settings) to 79 s (20 atoms, 100 k-points, spin-polarised, light settings) on 4 vCPUs (Intel Xeon), summing to 6.2 min.", "r²SCAN single point, 2 runs (20 atoms, spin-polarised, light settings): 16 s (100 k-points) and 36 s (128 k-points) on 16 vCPUs (Intel Xeon).", "r²SCAN relaxation (10 atoms, 256 k-points, 6 steps): 37 s on 4 vCPUs (Intel Xeon).", "r²SCAN relaxation (10 atoms, 588 k-points, 4 steps): 22 s on 16 vCPUs (Intel Xeon).", "r²SCAN single point with band energies (10 atoms, 300 k-points, bands at 156 k-points): 12 s on 16 vCPUs (Intel Xeon).", "r²SCAN single point with density of states (10 atoms, 128 k-points, 1,024-point k-mesh for the density of states): 16 s on 4 vCPUs (Intel Xeon).", "r²SCAN+SOC single point with density of states (10 atoms, 128 k-points, 1,024-point k-mesh for the density of states): 31 s on 16 vCPUs (Intel Xeon).", "Together these used 60 vCPU-minutes."]}}